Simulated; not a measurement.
{"film": "amorphous In–Ga oxide (In:Ga = 1:5)", "defect": "one or two trapped holes", "series": "Trapped holes in amorphous In–Ga oxide (In:Ga = 1:5), from site to site", "method": "Plane-wave PAW DFT in our DFT code, at the one k-point (¼, ¼, ¼) and at the film's own fixed lattice. r²SCAN found the structures, with the middle of a smooth cutoff at 330 eV in the searches and then at 540 eV. HSE06, DD-PBE0 and HISS are single points at those structures, at 510 eV. DD-PBE0 has 1/ε∞ = 0.298 of exact exchange, by the film's calculated ε∞, and HISS is a double range-separated hybrid. An even number of electrons was relaxed without spin, and then tested for a lower magnetic state in r²SCAN, but not in the hybrids. \"HSE06, relaxed\" is no single point, but has each structure converged again in HSE06. At each charge DFT relaxed starting structures about the site. Where a first round of those gave a form of the wanted sort, with an even number of electrons, a learned potential proposed more. The lowest form of that sort was taken, which needn't be the lowest in the cell. Where hops were searched, it then settled, step by step, into any lower minimum that it reaches with its charge kept, either over less than 0.2 eV or, if that minimum is no hop away, by a way no higher than its lowest hop. The film wasn't annealed about it. No atom comes or goes, and charge 0 is the perfect film. At +2 two O are bonded, as a peroxide. The first starts lay within about 3.5 Å of the chosen O, and were followed wherever they relaxed to. At +1 one hole is trapped, within 4.2 Å of the chosen O, and may lie on other atoms. A single hole counts as trapped if two atoms have at least 0.45 of its spin in r²SCAN, by Hirshfeld's moments. r²SCAN tends to spread a hole, and to distort the film too little about it. It may find none where a hybrid would, and the hybrids' single points may bind one too weakly. That, or a missed form, would make the correlation energy U too low. So a hole was also relaxed in HSE06 directly, with the metals pushed back from one O near the defect, and the spin set there. It began from r²SCAN's lowest minimum, or from the form with no hole, and r²SCAN's starts may include its result. In \"HSE06, relaxed\", levels and comparisons between sites take the lower of the two forms, unless that hole went over 4.2 Å away. Where it's over 0.1 eV the lower, those comparisons leave out the other methods' values that involve this charge, as a film's means always do. They leave out those values in every method where HSE06's hole didn't stay at the defect, and r²SCAN's lies over 0.2 eV above one that spread or went elsewhere. A formation energy has the Fermi level at the same method's conduction edge and has Kumagai and Oba's correction for a charge's images. A level (q/q′) is the Fermi level at which those charges' lowest forms tie. Unless they say otherwise, levels are counted from the same method's conduction edge in the perfect cell, with its atoms at rest, so a positive one is in the band. The valence edge is that cell's highest filled level, and a level under it means that the holes would rather be in the band. Two charges' forms may lie at different places, and what is calculated from both then includes the energy of that move. The edges are from a 2×2×2 mesh through Γ. Electrons that spread over more than a quarter of the atoms are the band's, and give no value. Atoms' charges and spins, lengths and harmonic wavenumbers are r²SCAN's, the last with all but the defect's own atoms held. A free energy adds the ideal gases, those atoms' modes and an O₂'s spin states, less the chosen O's three modes for each O of the film that those atoms include or replace, and no other change in the film's vibrations or edges. To see whether the glass itself had relaxed, each of r²SCAN's forms was undone and relaxed, which can miss a gain. A form one hop away wasn't, and may include one. It's the end of a hop that was recorded, and others may end lower. In, Ga and Zn count as bonded to O, F or N within 2.65, 2.35 and 2.5 Å, and to Cl within 0.35 more. Two anions are bonded within 2.1 Å, or 2.3 with Cl. A metal's count of O leaves out an added O₂. Its bond to O is broken or made if it passes that length by 0.15 Å on both sides. Coordinates are in Å from the middle of the defect's anions, or from the O that has most of a lone hole, as are a form's distances to the chosen site and to other forms. The film's change leaves out any atom that is added or taken out, with its bonds.", "film's_making": "The film is modelled by 8 cubic, periodic and stoichiometric cells of 180 atoms, with no surface and no hydrogen of their own. A learned potential cooled each from a melt, at 10 K/ps from 1,900 to 700 K, at no pressure. r²SCAN relaxed the cells to zero pressure, though a cube keeps a shear stress of about 1 GPa, and aged them: it put a vacancy (neutral, and +2) or a proton at each O, or a hydride beside each metal atom, relaxed, undid that and relaxed again, and kept any form that was over 0.04 eV lower with no O–O or metal–metal bond. A wider search can still find lower ones. A sputtered or ALD film isn't made so, and its structure may differ.", "known_errors": "At 30 sites of ten such defects in three compositions, r²SCAN's search was repeated with up to twice the starts and other random shakes. Of their 55 forms, 51 kept their energy within 0.05 eV. The other four differed by 0.3 to 0.5 eV (20 to 35% of r²SCAN's mean gap), two each way, so a search can miss a lower form. In cells four times as large, relaxed again in r²SCAN at the lower cutoff and with no new search, 55 formation energies moved by 0.13 eV, and 39 levels by 0.12 (root mean squares; both about 9% of that gap). Those of charged added O, of two holes and of two trapped electrons moved by up to 0.5. One lone hole spread further there. At the same structures, 16 r²SCAN levels differed in VASP by 0.04 eV, and 47 formation energies by 0.08 (root mean squares; 3 and 6% of that gap). From each method's conduction edge, 27 two-electron levels of added O, and of N, F or Cl in an O's place, lay on average 0.60 eV higher in r²SCAN than in the RPA with G₀W₀'s edge, and 0.42 higher in HSE06 (20 and 14% of G₀W₀'s gap). DD-PBE0's and HISS's differed from the RPA's by 2 and 4% of it (root mean squares).", "lab_check": "No energy or level of this defect in an amorphous film was compared with a measurement, so those and their trends with composition are unchecked. We found no sound measured energy of a peroxide of In, Ga or Zn. In crystals, the enthalpies of making Li₂O₂, SrO₂ and BaO₂ from their metals' oxides and O₂ were compared with measured ones, at 298 K and with r²SCAN's harmonic modes. HSE06's were too high by 0.29 eV for each added O (a root mean square; 49% of their size), which misses our bar of 0.2 eV, DD-PBE0's by 49%, HISS's by 41% and r²SCAN's by 27%. HSE06's changes between metals were off by 17% of the measured changes, within our bar of 50%. In crystalline β-Ga₂O₃ a spin resonance is put down to a hole that traps itself on one O, though that is disputed. r²SCAN's search found none there, which is a miss. HSE06's direct relaxation was added after that, and so doesn't count, but traps one, with its level 0.14 eV (3% of the gap) over the valence edge. HSE06's gap of amorphous InGaZnO₄ is 21% under measured ones, and DD-PBE0's and HISS's are 8 to 9% over.", "cell": {"atoms": "In12 Ga60 O108", "side_Å": 12.96, "film's_density_g/cm³": 5.5}, "site": "cell 5, site 145, an O that was chosen for having the largest share of its cell's highest filled level in r²SCAN", "that_O_in_the_perfect_film": {"its_metals_(and_how_many_O_each_has)": "Ga at 1.85 Å (4 O), Ga at 1.90 Å (5 O), In at 2.23 Å (6 O)", "Bader_charge_e": -1.28, "electron's_potential_energy_over_the_mean_at_O_eV": 0.7, "atoms_within_3.5_Å_of_it_xyz": "O 0.00 0.00 0.00; Ga -1.58 -0.52 -0.81; Ga 0.97 -1.58 -0.43; In 0.63 1.89 -1.02; O -0.72 -2.08 -1.37; O 0.24 0.55 -2.56; O 2.23 -1.27 1.03; O -2.76 -0.90 0.60; O -1.24 2.68 -0.44; O 1.78 2.38 0.65; O -0.93 -1.09 3.00; O 2.24 -1.64 -1.84; O -2.39 0.22 -2.33; Ga -2.50 -0.31 2.34"}, "cell's_gap_eV": {"r²SCAN": 2.15, "HSE06": 3.26, "DD-PBE0": 4.45, "HISS": 4.27, "HSE06, relaxed": 3.32}, "calculated_static_permittivity_in_the_correction": 11.8, "charges": [{"charge": "+2", "starting_structures": "48, of which 3 shared their charge with a band, or had no bond to hold it", "it_is": "a peroxide ion", "bonds": ["O–O at 1.473 Å"], "its_anions": [{"atom": "O", "its_metals_(and_how_many_O_each_has)": "Ga at 1.92 Å (4 O), Ga at 2.08 Å (5 O)", "Bader_charge_e": -0.67}, {"atom": "O", "its_metals_(and_how_many_O_each_has)": "Ga at 1.99 Å (4 O), Ga at 2.16 Å (5 O), In at 2.40 Å (5 O)", "Bader_charge_e": -0.74}], "from_the_chosen_site_Å": 3.98, "film's_change": {"furthest_move": "O by 0.82 Å", "move_over_0.5_Å": "1 O and 1 Ga", "bonds_broken": "1 Ga–O", "bonds_made": "2 Ga–O"}, "atoms_within_3.5_Å_xyz": "O -0.57 0.28 0.37; O 0.57 -0.28 -0.37; Ga -1.28 -1.26 1.28; Ga 0.37 1.43 1.82; Ga 0.05 -0.99 -2.15; Ga 1.77 -1.32 1.10; O 0.69 2.53 0.39; O 1.00 -0.23 2.45; O 0.05 -2.51 1.21; O -2.43 -1.54 -0.15; O -1.46 -0.06 -2.50; In 2.51 0.78 -1.31; Ga -2.84 -0.07 -1.26; O 3.08 -0.23 0.43; O 0.26 -2.72 -1.65; O 1.50 -0.11 -2.95; O -1.23 1.83 2.62", "its_own_atoms'_wavenumbers_cm⁻¹": [890, 545, 467, 384, 349, 269], "formation_energy_eV": {"r²SCAN": 4.01, "HSE06": 4.52, "DD-PBE0": 5.58, "HISS": 5.6, "HSE06, relaxed": 4.59}, "of_which_the_images'_correction_in_r²SCAN_eV": 0.5}, {"charge": "+1", "starting_structures": "11", "atoms_with_at_least_0.1_of_the_hole's_spin": [{"atom": "O", "its_metals_(and_how_many_O_each_has)": "Ga at 1.90 Å (4 O), Ga at 1.98 Å (5 O), In at 2.28 Å (6 O)", "Bader_charge_e": -0.99, "spin": 0.5}, {"atom": "O", "its_metals_(and_how_many_O_each_has)": "Ga at 1.88 Å (5 O), In at 2.13 Å (6 O), In at 2.14 Å (5 O)", "Bader_charge_e": -1.08, "spin": 0.38, "from_the_first_Å": 2.25}], "from_the_chosen_site_Å": 0.31, "film's_change": {"furthest_move": "O by 0.30 Å"}, "atoms_within_3.5_Å_xyz": "O 0.00 0.00 0.00; Ga -1.70 -0.65 -0.54; Ga 0.96 -1.71 -0.22; O 0.18 0.50 -2.19; In 0.60 2.05 -0.80; O -0.75 -2.17 -1.06; O 2.08 -1.28 1.32; O -1.30 2.65 -0.15; O 1.71 2.33 0.93; O -2.78 -0.96 0.92; O -2.46 0.13 -2.06; O 2.23 -1.69 -1.59; O 2.70 1.52 -1.54", "formation_energy_eV": {"r²SCAN": 2.09, "HSE06": 2.56, "DD-PBE0": 3.12, "HISS": 3.22, "HSE06, relaxed": 2.59}, "of_which_the_images'_correction_in_r²SCAN_eV": 0.13, "the_hole_as_it_relaxed_in_HSE06_directly,_with_that_method's_lengths_and_spins": {"atoms_with_at_least_0.1_of_the_hole's_spin": [{"atom": "O", "its_metals_(and_how_many_O_each_has)": "Ga at 1.90 Å (4 O), Ga at 1.99 Å (5 O), In at 2.32 Å (6 O)", "spin": 0.59}, {"atom": "O", "its_metals_(and_how_many_O_each_has)": "Ga at 1.89 Å (5 O), In at 2.11 Å (6 O), In at 2.13 Å (5 O)", "spin": 0.34, "from_the_first_Å": 2.2}], "from_the_chosen_site_Å": 0.31, "from_the_other_charges'_forms_Å": {"+2": 4.0}, "film's_change": {"furthest_move": "O by 0.31 Å"}, "formation_energy_eV": {"HSE06, relaxed": 2.59}}}], "between_the_charges'_forms_in_r²SCAN_Å": {"+2 and +1": 4.0}, "levels_from_the_conduction_edge_eV": {"(+2/0)": {"r²SCAN": -2.0, "HSE06": -2.26, "DD-PBE0": -2.79, "HISS": -2.8, "HSE06, relaxed": -2.3}, "(+2/+1)": {"r²SCAN": -1.92, "HSE06": -1.96, "DD-PBE0": -2.46, "HISS": -2.38, "HSE06, relaxed": -2.01}, "(+1/0)": {"r²SCAN": -2.09, "HSE06": -2.56, "DD-PBE0": -3.12, "HISS": -3.22, "HSE06, relaxed": -2.59}}, "those_levels_over_the_valence_edge_eV": {"(+2/0)": {"r²SCAN": 0.15, "HSE06": 1.01, "DD-PBE0": 1.66, "HISS": 1.47, "HSE06, relaxed": 1.02}, "(+2/+1)": {"r²SCAN": 0.23, "HSE06": 1.31, "DD-PBE0": 1.99, "HISS": 1.89, "HSE06, relaxed": 1.32}, "(+1/0)": {"r²SCAN": 0.06, "HSE06": 0.7, "DD-PBE0": 1.33, "HISS": 1.05, "HSE06, relaxed": 0.73}}, "correlation_energy_U,_the_second_electron's_level_less_the_first's_eV": {"r²SCAN": -0.17, "HSE06": -0.6, "DD-PBE0": -0.66, "HISS": -0.84, "HSE06, relaxed": -0.58}, "repeats": [{"method": "r²SCAN in VASP 6.6.1, with its usual PAW potentials (In_d, Ga_d, Zn and O), at 600 eV and at the same k-point and structures. Where a filled level lies within 0.5 eV of the conduction edge, the lower of a singlet and a triplet is taken. A charged cell's PBEsol start warns of BRMIX, as it begins from neutral atoms. The gases, the alignment, the gap and the edge are VASP's own, the last two from a run at Γ alone.", "cell's_gap_eV": 2.14, "formation_energy_by_charge_eV": {"+2": 3.94}}], "note_on_the_runs": "A run of rough relaxations has up to four, with the time of all and the steps of the longest.", "run_times": ["rough r²SCAN relaxations of a search, in our DFT code, 26 runs (180 atoms): 90 to 2,537 s each on 4 vCPUs (AMD EPYC, Intel Xeon).", "relaxations with a learned potential, and not DFT (180 atoms): 8 s on one shared H100.", "r²SCAN relaxation and single point, in our DFT code, 3 runs (180 atoms): 201 to 425 s each on 8 vCPUs (AMD EPYC).", "single points in HSE06, DD-PBE0, HISS, with the search for lower states, in our DFT code, 3 runs (180 atoms): 40 to 132 s each on one H100.", "HSE06 relaxation and single point, in our DFT code, 4 runs (180 atoms): 22 to 54 s each on one H100.", "r²SCAN force constants by finite differences, in our DFT code, 2 runs (180 atoms): 455 to 904 s each on 8 vCPUs (AMD EPYC, Intel Xeon).", "rough r²SCAN relaxations of a search, in our DFT code (180 atoms): 43 s on 8 vCPUs (AMD EPYC).", "single points in r²SCAN, HSE06, DD-PBE0, HISS, with the search for lower states, in our DFT code (180 atoms): 133 s on one H100.", "single points in HSE06, with the search for lower states, in our DFT code (180 atoms): 40 s on one H100."]}